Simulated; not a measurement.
{"formula": "MoPt6Al", "space_group": "P4/mmm", "property": "Bader charges", "method": {"name": "r²SCAN, with Bader's analysis of the density", "program": "our DFT code", "known_error": "In our tests on over 100 crystals, our DFT code's and VASP's mean charges of an element differed by 0.01 e in the median, and by about 0.3 e at most, in perchlorates, where our DFT code's match a calculation with all the electrons."}, "notes": ["Sites are numbered by element in the order of the structure's list, and are given only where an element's atoms differ by 0.05 e or more.", "A Bader charge is not an oxidation state: in a salt it's usually smaller, and in an alloy it also counts how the atoms share the space.", "Our own script averages the atoms' charges, and gives any maximum of the density on a bond between two like atoms of a non-metal or metalloid to those atoms.", "Electrons between the atoms, as in an electride, count as an atom's unless the density has a maximum there.", "The values leave out spin–orbit coupling.", "The remaining notes are on the crystal's structure and ground state.", "r²SCAN can give a metal moments that are too large, or that the real one lacks, and can choose the wrong order."], "structure": {"cell": {"a": 3.915, "c": 7.856}, "sites": [["Mo", "1a", 0, 0, 0], ["Pt", "1c", 0.5, 0.5, 0], ["Pt", "1d", 0.5, 0.5, 0.5], ["Pt", "4i", 0, 0.5, 0.2488], ["Al", "1b", 0, 0, 0.5]], "relaxed_in": "r²SCAN", "starting_structure": "a calculated one from the Alexandria database"}, "values": {"mean_charges_e": {"Mo": 1.28, "Pt": -0.56, "Al": 2.1}, "charges_of_unlike_sites_e": {"Pt1": -0.4, "Pt2": -0.76, "Pt3": -0.55}, "mean_basin_volumes_Å3": {"Mo": 12.2, "Pt": 17.1, "Al": 5.6}}, "ground_state": {"method": "r²SCAN", "program": "our DFT code", "energy_above_hull_meV_per_atom": 56, "magnetic_order": "ferromagnetic"}, "run_times": {"this_property": ["Our DFT code, r²SCAN single point with Bader charges (8 atoms, 1,024 k-points, spin-polarised): 43 s on 16 vCPUs (Intel Xeon)."]}}